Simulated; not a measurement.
{"formula": "Sr2IrCu", "space_group": "R3m", "property": "one free layer's structure and bands, and the energy to peel it off the crystal", "method": {"name": "r²SCAN+rVV10", "program": "dft", "known_error": "Layers with moments or a Hubbard U are all but untested against measurement, and in our tests of r²SCAN+rVV10 on others its exfoliation energies lay within the wide scatter of measurements for three crystals and 35% under the one measurement for a fourth, and of gapless layers only graphene has been compared, whose work function it put 0.3 eV too low."}, "notes": ["The layer's values leave out spin–orbit coupling.", "r²SCAN can give a metal moments that the real one lacks, so the layer's may be false, and so may the bands that it has with them.", "The layer was relaxed with about 14 Å of vacuum between its images, keeping its symmetry, and wasn't tested for distortions or unstable vibrations. Its cell is converged to about 0.3% by its stress, with any steps made between relaxations in fixed cells.", "The space group and the ground state are the bulk crystal's, as are the sizes of the errors in the later notes, though their warnings about the method hold for the layer too."], "caution": "Some of these results are doubtful; see the notes after them.", "structure": {"free_layer": {"layer_group_in_its_standard_setting": "p-6m2", "cell": {"a": 4.283, "b": 4.283, "gamma": 120.0}, "columns": ["element", "x", "y", "height_Å", "moment_within_its_sphere_μB"], "atoms": [["Sr", 0.0, 0.0, -1.901, 0.03], ["Sr", 0.0, 0.0, 1.901, 0.03], ["Ir", 0.3333, 0.6667, 0.0, 0.15], ["Cu", 0.6667, 0.3333, 0.0, 0.11]], "relaxed_in": "r²SCAN+rVV10"}, "bulk_crystal": {"cell": {"a": 4.248, "c": 23.401}, "sites": [["Sr", "3a", 0, 0, 0], ["Sr", "3a", 0, 0, 0.1667], ["Ir", "3a", 0, 0, 0.4166], ["Cu", "3a", 0, 0, 0.7501]], "relaxed_in": "r²SCAN+rVV10", "starting_structure": "a calculated one from the Alexandria database"}}, "values": {"exfoliation_energy_meV_per_Å2": 45.7, "exfoliation_energy_meV_per_atom": 178, "layer_band_gap_eV": 0.0, "layer_states_at_fermi_level_per_eV_per_atom": 0.76, "layer_work_function_eV": 2.97, "layer_magnetic_order": "ferromagnetic", "layer_net_moment_μB_per_formula_unit": 0.86, "layer_thickness_between_outermost_nuclei_Å": 3.8, "layer_strain_when_freed_percent": 0.8, "layer_spacing_in_the_crystal_Å": 7.8, "shortest_contact_between_layers_Å": 4.61}, "ground_state": {"method": "r²SCAN+rVV10", "program": "dft", "energy_above_hull_meV_per_atom": 18, "magnetic_order": "none"}, "notes_on_the_results": {"notes": ["Those differ slightly, which adds to the error of any difference between the runs, and can by itself fail a check.", "Unlike the crystal, the free layer has moments, from a start with parallel spins, which alone was tried.", "The shortest contact between the crystal's layers is Sr–Sr, which may be partly a chemical bond, unlike those in the van der Waals crystals of our tests.", "The remaining notes are on the crystal's structure and ground state.", "Spin–orbit coupling takes the ground state's density of states at the Fermi level from 0.51 to 0.37 per eV per atom."]}, "run_times": {"this_property": ["r²SCAN+rVV10 single point (4 atoms, 1,521 k-points): 63 s on 4 vCPUs (AMD EPYC).", "r²SCAN+rVV10 single point (4 atoms, 1,521 k-points): 28 s on 16 vCPUs (AMD EPYC).", "r²SCAN+rVV10 single point, 3 runs (4 atoms, 169 k-points, cell with vacuum): from 25 s to 1.9 min (spin-polarised) on 4 vCPUs (AMD EPYC), summing to 4.1 min.", "r²SCAN+rVV10 relaxation in a fixed cell, 3 runs (4 atoms, 169 k-points, spin-polarised, cell with vacuum, 4 steps): 57 to 68 s each on 16 vCPUs (AMD EPYC), summing to 3.2 min.", "r²SCAN+rVV10 single point with band energies (4 atoms, 169 k-points, bands at 90 k-points, spin-polarised, cell with vacuum): 42 s on 16 vCPUs (AMD EPYC).", "Together these used 90 vCPU-minutes."]}}